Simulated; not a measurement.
{"material": "amorphous Si₀.₈Pr₀.₂O₁.₉ on GaN", "family": "amorphous insulators on GaN and silicon carbide", "design": {"channel": "GaN", "host": "Si", "guest": "Pr", "share": 0.2, "nitrogen": 0}, "what": "one periodic stack of amorphous Si₀.₈Pr₀.₂O₁.₉ and GaN(0001), with two interfaces", "formula": "Ga120Pr8H18N120O85Si32", "method": "Quenched from the melt with the learned potential PET-MAD, and partly relaxed in r²SCAN (our DFT code) with the channel's inner planes held. The barriers use this stack's line-up, HSE06 edges for the channel, and dielectric-dependent PBE0 edges for the vibrating glass. The channel is two mirrored halves, whose backs are capped with hydrogen and face each other across a gap.", "check_against_measurements": {"summary": "Barriers for holes were compared with 18 photoemission values from three groups, mostly of simple oxides on GaN. A change of insulator within one group's values was 0.63 eV off, against 1.03 eV for predicting no change, but among the metal oxides alone it was hardly better than predicting no change. Barriers for electrons failed the same check (1.6 eV off, no better than no change), and oxynitrides, the interface's own dipole and the other properties are unchecked.", "properties": {"barrier for holes": {"bar": "missed, with an error in a change of 0.63 eV, where 0.5 was allowed and predicting no change gives 1.03", "least_change_taken_as_resolved": "0.65 eV"}}, "failed": {"barrier for electrons": "an error in a change of 1.63 eV, against a bar of 0.50 and 1.60 for predicting no change"}}, "known_limit": "Against 12 measured cases on GaN and SiC, ten of this method's conduction edges were within about 0.8 eV, as often high as low. MgO's was about 3 eV too low, and that of an oxide of Al and Ti 1.5 eV too high. So a change in the barrier for electrons between insulators was no better than predicting none. Where our DFT code holds a lanthanide's 4f shell in the core, it uses pslibrary's PAW files with an added f projector. That projector was set by agreement with VASP, so a repeat in VASP isn't wholly independent.", "caveats": ["The learned potential treated Pr as La. DFT has Pr with its 4f shell in the core, so the edges leave out any 4f levels.", "By our own rule, a cell is partly crystallised if its cations' strongest Bragg peak is over half a perfect crystal's. Glassy ones have 0.15 to 0.4 of it, and some lie between.", "The hybrid's gaps of these glasses can miss those of real films by about 2 eV either way. Silica's is 9.9 eV against a measured 8.9 (Afanas'ev and Stesmans, 2000), and MgO's barriers on GaN are 2.3 eV for holes and 0.1 for electrons, against a measured 1.2 and 2.8 (Supardan and colleagues, 2019)."], "against_photoemission": "This very pair wasn't compared. In the check's SiO₂ on GaN, the barrier for holes is within 0.1 eV of the median of 2 series of measurements (whose values span 1.2 eV). This design may miss by another amount.", "quench_ps": 13.8, "partly_crystallised": false, "strongest_bragg_peak_of_the_cations": 0.256, "barriers_ev": {"electrons": 2.928, "holes": 1.987}, "r2scan_gap_at_one_k_point_ev": 1.888, "largest_force_left_ev_angstrom": 0.081, "structure_from_learned_potential": {"lattice_angstrom": [[9.567, 5.524, 0.0], [-9.567, 5.524, 0.0], [0.0, 0.0, 47.208]], "sites_fractional": [["Ga", 0.9903, 0.4987, 0.5975], ["Ga", 0.171, 0.8298, 0.5955], ["Ga", 0.9889, 0.9914, 0.598], ["Ga", 0.1681, 0.3271, 0.5975], ["Ga", 0.3251, 0.657, 0.591], ["Ga", 0.3271, 0.1539, 0.5931], ["Ga", 0.5028, 0.4933, 0.5923], ["Ga", 0.6541, 0.8203, 0.5935], ["Ga", 0.5024, 0.9971, 0.5918], ["Ga", 0.6624, 0.3275, 0.5895], ["Ga", 0.8326, 0.6638, 0.594], ["Ga", 0.8264, 0.1606, 0.5887], ["N", 0.1563, 0.6573, 0.5802], ["N", 0.3343, 0.992, 0.5794], ["N", 0.1572, 0.1574, 0.5825], ["N", 0.332, 0.4906, 0.5811], ["N", 0.4916, 0.8243, 0.5789], ["N", 0.4906, 0.3229, 0.5789], ["N", 0.6666, 0.6628, 0.5799], ["N", 0.8244, 0.9915, 0.5812], ["N", 0.6663, 0.1643, 0.5774], ["N", 0.8296, 0.4969, 0.5796], ["N", 0.003, 0.834, 0.5827], ["N", 0.999, 0.3312, 0.5843], ["Ga", 0.1645, 0.666, 0.5394], ["Ga", 0.3331, 0.9984, 0.5388], ["Ga", 0.1647, 0.1652, 0.5404], ["Ga", 0.3331, 0.4982, 0.5394], ["Ga", 0.4991, 0.8324, 0.5384], ["Ga", 0.498, 0.3318, 0.5383], ["Ga", 0.6672, 0.6663, 0.5389], ["Ga", 0.8328, 0.9976, 0.5391], ["Ga", 0.6659, 0.1662, 0.5371], ["Ga", 0.8343, 0.5007, 0.539], ["Ga", 0.0013, 0.8343, 0.5405], ["Ga", 0.002, 0.3356, 0.5401], ["N", 0.0, 0.5, 0.5258], ["N", 0.1667, 0.8333, 0.5258], ["N", 0.0, 0.0, 0.5258], ["N", 0.1667, 0.3333, 0.5258], ["N", 0.3333, 0.6667, 0.5258], ["N", 0.3333, 0.1667, 0.5258], ["N", 0.5, 0.5, 0.5258], ["N", 0.6667, 0.8333, 0.5258], ["N", 0.5, 0.0, 0.5258], ["N", 0.6667, 0.3333, 0.5258], ["N", 0.8333, 0.6667, 0.5258], ["N", 0.8333, 0.1667, 0.5258], ["Ga", 0.0, 0.5, 0.4843], ["Ga", 0.1667, 0.8333, 0.4843], ["Ga", 0.0, 0.0, 0.4843], ["Ga", 0.1667, 0.3333, 0.4843], ["Ga", 0.3333, 0.6667, 0.4843], ["Ga", 0.3333, 0.1667, 0.4843], ["Ga", 0.5, 0.5, 0.4843], ["Ga", 0.6667, 0.8333, 0.4843], ["Ga", 0.5, 0.0, 0.4843], ["Ga", 0.6667, 0.3333, 0.4843], ["Ga", 0.8333, 0.6667, 0.4843], ["Ga", 0.8333, 0.1667, 0.4843], ["N", 0.1667, 0.6667, 0.4707], ["N", 0.3333, 1.0, 0.4707], ["N", 0.1667, 0.1667, 0.4707], ["N", 0.3333, 0.5, 0.4707], ["N", 0.5, 0.8333, 0.4707], ["N", 0.5, 0.3333, 0.4707], ["N", 0.6667, 0.6667, 0.4707], ["N", 0.8333, 1.0, 0.4707], ["N", 0.6667, 0.1667, 0.4707], ["N", 0.8333, 0.5, 0.4707], ["N", 0.0, 0.8333, 0.4707], ["N", 1.0, 0.3333, 0.4707], ["Ga", 0.1667, 0.6667, 0.4293], ["Ga", 0.3333, 1.0, 0.4293], ["Ga", 0.1667, 0.1667, 0.4293], ["Ga", 0.3333, 0.5, 0.4293], ["Ga", 0.5, 0.8333, 0.4293], ["Ga", 0.5, 0.3333, 0.4293], ["Ga", 0.6667, 0.6667, 0.4293], ["Ga", 0.8333, 1.0, 0.4293], ["Ga", 0.6667, 0.1667, 0.4293], ["Ga", 0.8333, 0.5, 0.4293], ["Ga", 0.0, 0.8333, 0.4293], ["Ga", 1.0, 0.3333, 0.4293], ["N", 0.0, 0.5, 0.4157], ["N", 0.1667, 0.8333, 0.4157], ["N", 0.0, 0.0, 0.4157], ["N", 0.1667, 0.3333, 0.4157], ["N", 0.3333, 0.6667, 0.4157], ["N", 0.3333, 0.1667, 0.4157], ["N", 0.5, 0.5, 0.4157], ["N", 0.6667, 0.8333, 0.4157], ["N", 0.5, 0.0, 0.4157], ["N", 0.6667, 0.3333, 0.4157], ["N", 0.8333, 0.6667, 0.4157], ["N", 0.8333, 0.1667, 0.4157], ["Ga", 0.0, 0.5, 0.3743], ["Ga", 0.1667, 0.8333, 0.3743], ["Ga", 0.0, 0.0, 0.3743], ["Ga", 0.1667, 0.3333, 0.3743], ["Ga", 0.3333, 0.6667, 0.3743], ["Ga", 0.3333, 0.1667, 0.3743], ["Ga", 0.5, 0.5, 0.3743], ["Ga", 0.6667, 0.8333, 0.3743], ["Ga", 0.5, 0.0, 0.3743], ["Ga", 0.6667, 0.3333, 0.3743], ["Ga", 0.8333, 0.6667, 0.3743], ["Ga", 0.8333, 0.1667, 0.3743], ["N", 0.1667, 0.6667, 0.3607], ["N", 0.3333, 1.0, 0.3607], ["N", 0.1667, 0.1667, 0.3607], ["N", 0.3333, 0.5, 0.3607], ["N", 0.5, 0.8333, 0.3607], ["N", 0.5, 0.3333, 0.3607], ["N", 0.6667, 0.6667, 0.3607], ["N", 0.8333, 1.0, 0.3607], ["N", 0.6667, 0.1667, 0.3607], ["N", 0.8333, 0.5, 0.3607], ["N", 0.0, 0.8333, 0.3607], ["N", 1.0, 0.3333, 0.3607], ["H", 0.3333, 1.0, 0.3391], ["H", 0.1667, 0.1667, 0.3391], ["H", 0.3333, 0.5, 0.3391], ["H", 0.5, 0.8333, 0.3391], ["H", 0.6667, 0.6667, 0.3391], ["H", 0.6667, 0.1667, 0.3391], ["H", 0.8333, 0.5, 0.3391], ["H", 0.0, 0.8333, 0.3391], ["H", 1.0, 0.3333, 0.3391], ["Ga", 0.0076, 0.5058, 0.0016], ["Ga", 0.1693, 0.8356, 0.001], ["Ga", 0.9945, 0.0012, 0.999], ["Ga", 0.1678, 0.3342, 0.9996], ["Ga", 0.3391, 0.6698, 0.0016], ["Ga", 0.3346, 0.1685, 0.9995], ["Ga", 0.4983, 0.4992, 0.0011], ["Ga", 0.6653, 0.8306, 0.0022], ["Ga", 0.5063, 0.0047, 0.9987], ["Ga", 0.6732, 0.3412, 0.9981], ["Ga", 0.8342, 0.667, 0.0002], ["Ga", 0.8332, 0.1722, 0.001], ["N", 0.1723, 0.6719, 0.0151], ["N", 0.3374, 0.0028, 0.0123], ["N", 0.1634, 0.1639, 0.0132], ["N", 0.3326, 0.5011, 0.0145], ["N", 0.5027, 0.8379, 0.0141], ["N", 0.5038, 0.3344, 0.0133], ["N", 0.6665, 0.6638, 0.0144], ["N", 0.8309, 0.0029, 0.0137], ["N", 0.6674, 0.1733, 0.0136], ["N", 0.8397, 0.5037, 0.0139], ["N", 0.0012, 0.8369, 0.0126], ["N", 0.0029, 0.3356, 0.0134], ["Ga", 0.1674, 0.6673, 0.0557], ["Ga", 0.3346, 0.0009, 0.0544], ["Ga", 0.1661, 0.166, 0.0545], ["Ga", 0.333, 0.4999, 0.0554], ["Ga", 0.5003, 0.8344, 0.0552], ["Ga", 0.5011, 0.3333, 0.0546], ["Ga", 0.6665, 0.6656, 0.0554], ["Ga", 0.8336, 0.0007, 0.0551], ["Ga", 0.6664, 0.1679, 0.0547], ["Ga", 0.8336, 0.4999, 0.055], ["Ga", 0.0001, 0.834, 0.0546], ["Ga", 0.0009, 0.3336, 0.055], ["N", 0.0, 0.5, 0.0686], ["N", 0.1667, 0.8333, 0.0686], ["N", 0.0, 0.0, 0.0686], ["N", 0.1667, 0.3333, 0.0686], ["N", 0.3333, 0.6667, 0.0686], ["N", 0.3333, 0.1667, 0.0686], ["N", 0.5, 0.5, 0.0686], ["N", 0.6667, 0.8333, 0.0686], ["N", 0.5, 0.0, 0.0686], ["N", 0.6667, 0.3333, 0.0686], ["N", 0.8333, 0.6667, 0.0686], ["N", 0.8333, 0.1667, 0.0686], ["Ga", 0.0, 0.5, 0.11], ["Ga", 0.1667, 0.8333, 0.11], ["Ga", 0.0, 0.0, 0.11], ["Ga", 0.1667, 0.3333, 0.11], ["Ga", 0.3333, 0.6667, 0.11], ["Ga", 0.3333, 0.1667, 0.11], ["Ga", 0.5, 0.5, 0.11], ["Ga", 0.6667, 0.8333, 0.11], ["Ga", 0.5, 0.0, 0.11], ["Ga", 0.6667, 0.3333, 0.11], ["Ga", 0.8333, 0.6667, 0.11], ["Ga", 0.8333, 0.1667, 0.11], ["N", 0.1667, 0.6667, 0.1236], ["N", 0.3333, 1.0, 0.1236], ["N", 0.1667, 0.1667, 0.1236], ["N", 0.3333, 0.5, 0.1236], ["N", 0.5, 0.8333, 0.1236], ["N", 0.5, 0.3333, 0.1236], ["N", 0.6667, 0.6667, 0.1236], ["N", 0.8333, 1.0, 0.1236], ["N", 0.6667, 0.1667, 0.1236], ["N", 0.8333, 0.5, 0.1236], ["N", 0.0, 0.8333, 0.1236], ["N", 1.0, 0.3333, 0.1236], ["Ga", 0.1667, 0.6667, 0.165], ["Ga", 0.3333, 1.0, 0.165], ["Ga", 0.1667, 0.1667, 0.165], ["Ga", 0.3333, 0.5, 0.165], ["Ga", 0.5, 0.8333, 0.165], ["Ga", 0.5, 0.3333, 0.165], ["Ga", 0.6667, 0.6667, 0.165], ["Ga", 0.8333, 1.0, 0.165], ["Ga", 0.6667, 0.1667, 0.165], ["Ga", 0.8333, 0.5, 0.165], ["Ga", 0.0, 0.8333, 0.165], ["Ga", 1.0, 0.3333, 0.165], ["N", 0.0, 0.5, 0.1786], ["N", 0.1667, 0.8333, 0.1786], ["N", 0.0, 0.0, 0.1786], ["N", 0.1667, 0.3333, 0.1786], ["N", 0.3333, 0.6667, 0.1786], ["N", 0.3333, 0.1667, 0.1786], ["N", 0.5, 0.5, 0.1786], ["N", 0.6667, 0.8333, 0.1786], ["N", 0.5, 0.0, 0.1786], ["N", 0.6667, 0.3333, 0.1786], ["N", 0.8333, 0.6667, 0.1786], ["N", 0.8333, 0.1667, 0.1786], ["Ga", 0.0, 0.5, 0.2201], ["Ga", 0.1667, 0.8333, 0.2201], ["Ga", 0.0, 0.0, 0.2201], ["Ga", 0.1667, 0.3333, 0.2201], ["Ga", 0.3333, 0.6667, 0.2201], ["Ga", 0.3333, 0.1667, 0.2201], ["Ga", 0.5, 0.5, 0.2201], ["Ga", 0.6667, 0.8333, 0.2201], ["Ga", 0.5, 0.0, 0.2201], ["Ga", 0.6667, 0.3333, 0.2201], ["Ga", 0.8333, 0.6667, 0.2201], ["Ga", 0.8333, 0.1667, 0.2201], ["N", 0.1667, 0.6667, 0.2336], ["N", 0.3333, 1.0, 0.2336], ["N", 0.1667, 0.1667, 0.2336], ["N", 0.3333, 0.5, 0.2336], ["N", 0.5, 0.8333, 0.2336], ["N", 0.5, 0.3333, 0.2336], ["N", 0.6667, 0.6667, 0.2336], ["N", 0.8333, 1.0, 0.2336], ["N", 0.6667, 0.1667, 0.2336], ["N", 0.8333, 0.5, 0.2336], ["N", 0.0, 0.8333, 0.2336], ["N", 1.0, 0.3333, 0.2336], ["H", 0.3333, 1.0, 0.2552], ["H", 0.1667, 0.1667, 0.2552], ["H", 0.3333, 0.5, 0.2552], ["H", 0.5, 0.8333, 0.2552], ["H", 0.6667, 0.6667, 0.2552], ["H", 0.6667, 0.1667, 0.2552], ["H", 0.8333, 0.5, 0.2552], ["H", 0.0, 0.8333, 0.2552], ["H", 1.0, 0.3333, 0.2552], ["Si", 0.8894, 0.587, 0.6535], ["O", 0.2326, 0.3699, 0.6895], ["O", 0.5809, 0.3914, 0.8183], ["O", 0.978, 0.2797, 0.748], ["Si", 0.5808, 0.9011, 0.6471], ["O", 0.7309, 0.8206, 0.7874], ["O", 0.8016, 0.0883, 0.7841], ["O", 0.2047, 0.2423, 0.8698], ["O", 0.4578, 0.4754, 0.9628], ["O", 0.8021, 0.526, 0.786], ["O", 0.0368, 0.2601, 0.9063], ["Pr", 0.4116, 0.5535, 0.6645], ["O", 0.6396, 0.5152, 0.9204], ["O", 0.3496, 0.3529, 0.9165], ["Si", 0.795, 0.9037, 0.9434], ["O", 0.4045, 0.6261, 0.825], ["Pr", 0.3462, 0.7224, 0.791], ["O", 0.2018, 0.326, 0.6362], ["Si", 0.3152, 0.1185, 0.6619], ["O", 0.7985, 0.8093, 0.9178], ["O", 0.536, 0.4799, 0.631], ["O", 0.0591, 0.0525, 0.8219], ["O", 0.2261, 0.4902, 0.7672], ["Pr", 0.9784, 0.7155, 0.728], ["O", 0.1857, 0.9722, 0.726], ["Si", 0.685, 0.0983, 0.9424], ["O", 0.0686, 0.7136, 0.774], ["O", 0.1816, 0.6295, 0.6763], ["O", 0.784, 0.9582, 0.832], ["O", 0.1895, 0.6743, 0.9173], ["Si", 0.653, 0.4528, 0.7036], ["O", 0.7162, 0.9726, 0.6673], ["Si", 0.3212, 0.9658, 0.7151], ["O", 0.0891, 0.5417, 0.7294], ["Si", 0.9645, 0.587, 0.7938], ["Si", 0.2276, 0.6422, 0.7093], ["O", 0.178, 0.1217, 0.6723], ["O", 0.9521, 0.5051, 0.6357], ["O", 0.2198, 0.2164, 0.7436], ["Si", 0.1956, 0.0396, 0.8137], ["O", 0.8342, 0.6614, 0.6323], ["O", 0.7756, 0.5225, 0.7256], ["O", 0.4921, 0.6994, 0.7592], ["Si", 0.3562, 0.3496, 0.8821], ["O", 0.5563, 0.296, 0.7672], ["O", 0.3441, 0.0158, 0.6824], ["Si", 0.9278, 0.9695, 0.8436], ["O", 0.5438, 0.0228, 0.9604], ["O", 0.2662, 0.8002, 0.7194], ["O", 0.5903, 0.7751, 0.6307], ["Si", 0.5753, 0.2123, 0.7409], ["O", 0.4038, 0.5123, 0.8753], ["Pr", 0.9405, 0.3737, 0.9246], ["O", 0.832, 0.659, 0.9614], ["O", 0.9865, 0.6291, 0.8274], ["Si", 0.1973, 0.6804, 0.952], ["O", 0.063, 0.5336, 0.9632], ["Si", 0.8454, 0.9235, 0.7255], ["Si", 0.1443, 0.2486, 0.6672], ["Si", 0.6382, 0.7083, 0.7637], ["O", 0.0997, 0.7568, 0.8758], ["O", 0.5479, 0.5125, 0.7003], ["O", 0.3018, 0.0858, 0.629], ["O", 0.1848, 0.3278, 0.9609], ["Si", 0.2435, 0.7547, 0.8865], ["O", 0.9394, 0.0548, 0.8715], ["Si", 0.635, 0.4371, 0.7867], ["O", 0.4465, 0.2774, 0.6655], ["O", 0.9934, 0.4597, 0.7857], ["O", 0.1758, 0.8952, 0.8275], ["O", 0.9643, 0.6707, 0.6812], ["Si", 0.4076, 0.645, 0.8585], ["O", 0.7386, 0.7617, 0.735], ["Si", 0.3251, 0.3271, 0.9506], ["O", 0.3311, 0.1921, 0.9612], ["Si", 0.7085, 0.9433, 0.8018], ["O", 0.8906, 0.5551, 0.919], ["O", 0.5522, 0.9109, 0.805], ["O", 0.2867, 0.6208, 0.6291], ["O", 0.9782, 0.9647, 0.7462], ["O", 0.9428, 0.9719, 0.9604], ["O", 0.4491, 0.0516, 0.7369], ["Pr", 0.0161, 0.8267, 0.9238], ["O", 0.4692, 0.3151, 0.8688], ["Pr", 0.6031, 0.0217, 0.8742], ["O", 0.6629, 0.8018, 0.9638], ["O", 0.7864, 0.0282, 0.7301], ["Pr", 0.3667, 0.442, 0.7373], ["O", 0.5919, 0.5443, 0.7712], ["O", 0.7153, 0.3825, 0.9599], ["O", 0.5689, 0.2869, 0.712], ["Si", 0.8773, 0.0043, 0.6647], ["O", 0.8893, 0.9208, 0.6928], ["O", 0.4289, 0.8205, 0.6633], ["Si", 0.4942, 0.2544, 0.8393], ["O", 0.5856, 0.0172, 0.6263], ["O", 0.3426, 0.1664, 0.8232], ["Pr", 0.5428, 0.6411, 0.9219], ["Si", 0.0699, 0.4406, 0.7579], ["O", 0.2615, 0.6477, 0.8658], ["O", 0.3397, 0.6888, 0.9622], ["Si", 0.0438, 0.7737, 0.8449], ["Si", 0.5803, 0.3752, 0.6462], ["O", 0.6945, 0.1856, 0.9141], ["O", 0.6346, 0.2962, 0.627], ["O", 0.1934, 0.0222, 0.7798], ["O", 0.7145, 0.4613, 0.6694], ["O", 0.3737, 0.9072, 0.888], ["Si", 0.2668, 0.7286, 0.6497], ["O", 0.1058, 0.047, 0.9093], ["O", 0.7285, 0.9893, 0.9275], ["O", 0.2039, 0.809, 0.6332], ["O", 0.9274, 0.8219, 0.8497], ["O", 0.3572, 0.6189, 0.7105], ["Si", 0.8207, 0.1521, 0.7528], ["Si", 0.0735, 0.1521, 0.892], ["O", 0.5348, 0.7753, 0.8746], ["O", 0.9754, 0.1725, 0.6696], ["O", 0.8245, 0.1943, 0.9621], ["O", 0.5696, 0.1664, 0.8449], ["Si", 0.1485, 0.0571, 0.7499], ["Si", 0.76, 0.5204, 0.9401], ["O", 0.9207, 0.9671, 0.6348], ["O", 0.7171, 0.2102, 0.7457], ["O", 0.1723, 0.809, 0.9615]]}, "structure_after_r2scan": {"lattice_angstrom": [[9.567, 5.524, 0.0], [-9.567, 5.524, 0.0], [0.0, 0.0, 47.208]], "sites_fractional": [["Ga", 0.9911, 0.4996, 0.5979], ["Ga", 0.1728, 0.8313, 0.5947], ["Ga", 0.9915, 0.9952, 0.5978], ["Ga", 0.1687, 0.3297, 0.5982], ["Ga", 0.3275, 0.6599, 0.5914], ["Ga", 0.3314, 0.1576, 0.5938], ["Ga", 0.504, 0.4959, 0.5927], ["Ga", 0.658, 0.8225, 0.5935], ["Ga", 0.5085, 0.0034, 0.5915], ["Ga", 0.6647, 0.3324, 0.5901], ["Ga", 0.8355, 0.6673, 0.5939], ["Ga", 0.8149, 0.1536, 0.5929], ["N", 0.1582, 0.6579, 0.5804], ["N", 0.3371, 0.9953, 0.5796], ["N", 0.1615, 0.1608, 0.5831], ["N", 0.3329, 0.4932, 0.5813], ["N", 0.4948, 0.8282, 0.5795], ["N", 0.4932, 0.3269, 0.5793], ["N", 0.6679, 0.6641, 0.5799], ["N", 0.8266, 0.9931, 0.5812], ["N", 0.6665, 0.1707, 0.5768], ["N", 0.8326, 0.5006, 0.5797], ["N", 0.0056, 0.8375, 0.5823], ["N", 0.9944, 0.3274, 0.5859], ["Ga", 0.1645, 0.6655, 0.5395], ["Ga", 0.3337, 0.9992, 0.5389], ["Ga", 0.1654, 0.1657, 0.5407], ["Ga", 0.3331, 0.4983, 0.5396], ["Ga", 0.4994, 0.8328, 0.5387], ["Ga", 0.4985, 0.3322, 0.5386], ["Ga", 0.6673, 0.6666, 0.5389], ["Ga", 0.8331, 0.9989, 0.5396], ["Ga", 0.6668, 0.1673, 0.5371], ["Ga", 0.8345, 0.501, 0.5391], ["Ga", 0.0015, 0.8348, 0.5404], ["Ga", 0.9999, 0.3337, 0.5411], ["N", 0.0, 0.5, 0.5258], ["N", 0.1667, 0.8333, 0.5258], ["N", 0.0, 0.0, 0.5258], ["N", 0.1667, 0.3333, 0.5258], ["N", 0.3333, 0.6667, 0.5258], ["N", 0.3333, 0.1667, 0.5258], ["N", 0.5, 0.5, 0.5258], ["N", 0.6667, 0.8333, 0.5258], ["N", 0.5, 0.0, 0.5258], ["N", 0.6667, 0.3333, 0.5258], ["N", 0.8333, 0.6667, 0.5258], ["N", 0.8333, 0.1667, 0.5258], ["Ga", 0.0, 0.5, 0.4843], ["Ga", 0.1667, 0.8333, 0.4843], ["Ga", 0.0, 0.0, 0.4843], ["Ga", 0.1667, 0.3333, 0.4843], ["Ga", 0.3333, 0.6667, 0.4843], ["Ga", 0.3333, 0.1667, 0.4843], ["Ga", 0.5, 0.5, 0.4843], ["Ga", 0.6667, 0.8333, 0.4843], ["Ga", 0.5, 0.0, 0.4843], ["Ga", 0.6667, 0.3333, 0.4843], ["Ga", 0.8333, 0.6667, 0.4843], ["Ga", 0.8333, 0.1667, 0.4843], ["N", 0.1667, 0.6667, 0.4707], ["N", 0.3333, 1.0, 0.4707], ["N", 0.1667, 0.1667, 0.4707], ["N", 0.3333, 0.5, 0.4707], ["N", 0.5, 0.8333, 0.4707], ["N", 0.5, 0.3333, 0.4707], ["N", 0.6667, 0.6667, 0.4707], ["N", 0.8333, 1.0, 0.4707], ["N", 0.6667, 0.1667, 0.4707], ["N", 0.8333, 0.5, 0.4707], ["N", 0.0, 0.8333, 0.4707], ["N", 1.0, 0.3333, 0.4707], ["Ga", 0.1667, 0.6667, 0.4293], ["Ga", 0.3333, 1.0, 0.4293], ["Ga", 0.1667, 0.1667, 0.4293], ["Ga", 0.3333, 0.5, 0.4293], ["Ga", 0.5, 0.8333, 0.4293], ["Ga", 0.5, 0.3333, 0.4293], ["Ga", 0.6667, 0.6667, 0.4293], ["Ga", 0.8333, 1.0, 0.4293], ["Ga", 0.6667, 0.1667, 0.4293], ["Ga", 0.8333, 0.5, 0.4293], ["Ga", 0.0, 0.8333, 0.4293], ["Ga", 1.0, 0.3333, 0.4293], ["N", 0.0, 0.5, 0.4157], ["N", 0.1667, 0.8333, 0.4157], ["N", 0.0, 0.0, 0.4157], ["N", 0.1667, 0.3333, 0.4157], ["N", 0.3333, 0.6667, 0.4157], ["N", 0.3333, 0.1667, 0.4157], ["N", 0.5, 0.5, 0.4157], ["N", 0.6667, 0.8333, 0.4157], ["N", 0.5, 0.0, 0.4157], ["N", 0.6667, 0.3333, 0.4157], ["N", 0.8333, 0.6667, 0.4157], ["N", 0.8333, 0.1667, 0.4157], ["Ga", 0.0, 0.5, 0.3743], ["Ga", 0.1667, 0.8333, 0.3743], ["Ga", 0.0, 0.0, 0.3743], ["Ga", 0.1667, 0.3333, 0.3743], ["Ga", 0.3333, 0.6667, 0.3743], ["Ga", 0.3333, 0.1667, 0.3743], ["Ga", 0.5, 0.5, 0.3743], ["Ga", 0.6667, 0.8333, 0.3743], ["Ga", 0.5, 0.0, 0.3743], ["Ga", 0.6667, 0.3333, 0.3743], ["Ga", 0.8333, 0.6667, 0.3743], ["Ga", 0.8333, 0.1667, 0.3743], ["N", 0.1667, 0.6667, 0.3607], ["N", 0.3333, 1.0, 0.3607], ["N", 0.1667, 0.1667, 0.3607], ["N", 0.3333, 0.5, 0.3607], ["N", 0.5, 0.8333, 0.3607], ["N", 0.5, 0.3333, 0.3607], ["N", 0.6667, 0.6667, 0.3607], ["N", 0.8333, 1.0, 0.3607], ["N", 0.6667, 0.1667, 0.3607], ["N", 0.8333, 0.5, 0.3607], ["N", 0.0, 0.8333, 0.3607], ["N", 1.0, 0.3333, 0.3607], ["H", 0.3333, 1.0, 0.3391], ["H", 0.1667, 0.1667, 0.3391], ["H", 0.3333, 0.5, 0.3391], ["H", 0.5, 0.8333, 0.3391], ["H", 0.6667, 0.6667, 0.3391], ["H", 0.6667, 0.1667, 0.3391], ["H", 0.8333, 0.5, 0.3391], ["H", 0.0, 0.8333, 0.3391], ["H", 1.0, 0.3333, 0.3391], ["Ga", 0.0084, 0.5073, 0.0014], ["Ga", 0.1694, 0.8368, 0.0009], ["Ga", 0.9949, 0.0026, 0.9991], ["Ga", 0.1686, 0.3355, 0.9998], ["Ga", 0.3392, 0.6709, 0.0012], ["Ga", 0.3361, 0.1715, 0.9993], ["Ga", 0.4991, 0.5016, 0.0013], ["Ga", 0.6656, 0.8314, 0.0021], ["Ga", 0.5067, 0.006, 0.999], ["Ga", 0.6747, 0.3436, 0.998], ["Ga", 0.8354, 0.6686, 0.0002], ["Ga", 0.8332, 0.1733, 0.0013], ["N", 0.1729, 0.6734, 0.0149], ["N", 0.3377, 0.0045, 0.0121], ["N", 0.1643, 0.1651, 0.0133], ["N", 0.333, 0.5029, 0.0147], ["N", 0.503, 0.8386, 0.0141], ["N", 0.5056, 0.337, 0.0133], ["N", 0.6679, 0.6656, 0.0145], ["N", 0.831, 0.0041, 0.0138], ["N", 0.6677, 0.1752, 0.0137], ["N", 0.8411, 0.5055, 0.014], ["N", 0.002, 0.8385, 0.0128], ["N", 0.0033, 0.337, 0.0134], ["Ga", 0.1676, 0.6675, 0.0556], ["Ga", 0.3345, 0.0011, 0.0543], ["Ga", 0.1662, 0.1661, 0.0545], ["Ga", 0.333, 0.5003, 0.0553], ["Ga", 0.5001, 0.8343, 0.0551], ["Ga", 0.5014, 0.3337, 0.0545], ["Ga", 0.6667, 0.6658, 0.0554], ["Ga", 0.8334, 0.0008, 0.0551], ["Ga", 0.6663, 0.1682, 0.0547], ["Ga", 0.8338, 0.5001, 0.0549], ["Ga", 0.0002, 0.8341, 0.0545], ["Ga", 0.0009, 0.3339, 0.0549], ["N", 0.0, 0.5, 0.0686], ["N", 0.1667, 0.8333, 0.0686], ["N", 0.0, 0.0, 0.0686], ["N", 0.1667, 0.3333, 0.0686], ["N", 0.3333, 0.6667, 0.0686], ["N", 0.3333, 0.1667, 0.0686], ["N", 0.5, 0.5, 0.0686], ["N", 0.6667, 0.8333, 0.0686], ["N", 0.5, 0.0, 0.0686], ["N", 0.6667, 0.3333, 0.0686], ["N", 0.8333, 0.6667, 0.0686], ["N", 0.8333, 0.1667, 0.0686], ["Ga", 0.0, 0.5, 0.11], ["Ga", 0.1667, 0.8333, 0.11], ["Ga", 0.0, 0.0, 0.11], ["Ga", 0.1667, 0.3333, 0.11], ["Ga", 0.3333, 0.6667, 0.11], ["Ga", 0.3333, 0.1667, 0.11], ["Ga", 0.5, 0.5, 0.11], ["Ga", 0.6667, 0.8333, 0.11], ["Ga", 0.5, 0.0, 0.11], ["Ga", 0.6667, 0.3333, 0.11], ["Ga", 0.8333, 0.6667, 0.11], ["Ga", 0.8333, 0.1667, 0.11], ["N", 0.1667, 0.6667, 0.1236], ["N", 0.3333, 1.0, 0.1236], ["N", 0.1667, 0.1667, 0.1236], ["N", 0.3333, 0.5, 0.1236], ["N", 0.5, 0.8333, 0.1236], ["N", 0.5, 0.3333, 0.1236], ["N", 0.6667, 0.6667, 0.1236], ["N", 0.8333, 1.0, 0.1236], ["N", 0.6667, 0.1667, 0.1236], ["N", 0.8333, 0.5, 0.1236], ["N", 0.0, 0.8333, 0.1236], ["N", 1.0, 0.3333, 0.1236], ["Ga", 0.1667, 0.6667, 0.165], ["Ga", 0.3333, 1.0, 0.165], ["Ga", 0.1667, 0.1667, 0.165], ["Ga", 0.3333, 0.5, 0.165], ["Ga", 0.5, 0.8333, 0.165], ["Ga", 0.5, 0.3333, 0.165], ["Ga", 0.6667, 0.6667, 0.165], ["Ga", 0.8333, 1.0, 0.165], ["Ga", 0.6667, 0.1667, 0.165], ["Ga", 0.8333, 0.5, 0.165], ["Ga", 0.0, 0.8333, 0.165], ["Ga", 1.0, 0.3333, 0.165], ["N", 0.0, 0.5, 0.1786], ["N", 0.1667, 0.8333, 0.1786], ["N", 0.0, 0.0, 0.1786], ["N", 0.1667, 0.3333, 0.1786], ["N", 0.3333, 0.6667, 0.1786], ["N", 0.3333, 0.1667, 0.1786], ["N", 0.5, 0.5, 0.1786], ["N", 0.6667, 0.8333, 0.1786], ["N", 0.5, 0.0, 0.1786], ["N", 0.6667, 0.3333, 0.1786], ["N", 0.8333, 0.6667, 0.1786], ["N", 0.8333, 0.1667, 0.1786], ["Ga", 0.0, 0.5, 0.2201], ["Ga", 0.1667, 0.8333, 0.2201], ["Ga", 0.0, 0.0, 0.2201], ["Ga", 0.1667, 0.3333, 0.2201], ["Ga", 0.3333, 0.6667, 0.2201], ["Ga", 0.3333, 0.1667, 0.2201], ["Ga", 0.5, 0.5, 0.2201], ["Ga", 0.6667, 0.8333, 0.2201], ["Ga", 0.5, 0.0, 0.2201], ["Ga", 0.6667, 0.3333, 0.2201], ["Ga", 0.8333, 0.6667, 0.2201], ["Ga", 0.8333, 0.1667, 0.2201], ["N", 0.1667, 0.6667, 0.2336], ["N", 0.3333, 1.0, 0.2336], ["N", 0.1667, 0.1667, 0.2336], ["N", 0.3333, 0.5, 0.2336], ["N", 0.5, 0.8333, 0.2336], ["N", 0.5, 0.3333, 0.2336], ["N", 0.6667, 0.6667, 0.2336], ["N", 0.8333, 1.0, 0.2336], ["N", 0.6667, 0.1667, 0.2336], ["N", 0.8333, 0.5, 0.2336], ["N", 0.0, 0.8333, 0.2336], ["N", 1.0, 0.3333, 0.2336], ["H", 0.3333, 1.0, 0.2552], ["H", 0.1667, 0.1667, 0.2552], ["H", 0.3333, 0.5, 0.2552], ["H", 0.5, 0.8333, 0.2552], ["H", 0.6667, 0.6667, 0.2552], ["H", 0.6667, 0.1667, 0.2552], ["H", 0.8333, 0.5, 0.2552], ["H", 0.0, 0.8333, 0.2552], ["H", 1.0, 0.3333, 0.2552], ["Si", 0.9064, 0.608, 0.6536], ["O", 0.2545, 0.3892, 0.6902], ["O", 0.5942, 0.4161, 0.8193], ["O", 0.0013, 0.3074, 0.7472], ["Si", 0.611, 0.9227, 0.6464], ["O", 0.7433, 0.8437, 0.789], ["O", 0.826, 0.1137, 0.7843], ["O", 0.2061, 0.2462, 0.8712], ["O", 0.4581, 0.4846, 0.9632], ["O", 0.8163, 0.565, 0.788], ["O", 0.0361, 0.2647, 0.9069], ["Pr", 0.43, 0.5717, 0.6651], ["O", 0.6392, 0.5171, 0.9213], ["O", 0.3526, 0.3666, 0.9169], ["Si", 0.7947, 0.9044, 0.9435], ["O", 0.4214, 0.6495, 0.8257], ["Pr", 0.3634, 0.7502, 0.7923], ["O", 0.2169, 0.3437, 0.6366], ["Si", 0.3422, 0.1431, 0.6629], ["O", 0.7984, 0.8104, 0.918], ["O", 0.5474, 0.4943, 0.6315], ["O", 0.0682, 0.0727, 0.8231], ["O", 0.2404, 0.5233, 0.7674], ["Pr", 0.0063, 0.751, 0.7269], ["O", 0.212, 0.0038, 0.7274], ["Si", 0.683, 0.0976, 0.9427], ["O", 0.0867, 0.7389, 0.7732], ["O", 0.2093, 0.6678, 0.6765], ["O", 0.7962, 0.985, 0.8331], ["O", 0.1911, 0.6813, 0.9166], ["Si", 0.6763, 0.4834, 0.7048], ["O", 0.7377, 0.9913, 0.6686], ["Si", 0.3468, 0.9957, 0.7168], ["O", 0.1084, 0.5705, 0.728], ["Si", 0.9786, 0.6134, 0.7928], ["Si", 0.2512, 0.673, 0.7093], ["O", 0.2002, 0.1409, 0.6717], ["O", 0.9669, 0.5231, 0.636], ["O", 0.2384, 0.2442, 0.7458], ["Si", 0.2068, 0.0635, 0.8151], ["O", 0.8457, 0.6766, 0.632], ["O", 0.7992, 0.5599, 0.7265], ["O", 0.5069, 0.7278, 0.7597], ["Si", 0.3554, 0.3629, 0.8825], ["O", 0.5793, 0.3262, 0.7682], ["O", 0.3696, 0.0418, 0.684], ["Si", 0.9354, 0.9832, 0.8441], ["O", 0.5423, 0.0228, 0.9608], ["O", 0.2907, 0.8293, 0.721], ["O", 0.6115, 0.7889, 0.6319], ["Si", 0.6015, 0.2431, 0.7423], ["O", 0.3919, 0.5238, 0.8766], ["Pr", 0.9335, 0.3728, 0.9259], ["O", 0.8369, 0.6638, 0.9615], ["O", 0.0114, 0.652, 0.8265], ["Si", 0.1959, 0.6821, 0.9512], ["O", 0.0634, 0.5342, 0.9628], ["Si", 0.864, 0.9473, 0.7263], ["Si", 0.1652, 0.268, 0.6679], ["Si", 0.6519, 0.7348, 0.7647], ["O", 0.1031, 0.7751, 0.8764], ["O", 0.5657, 0.5369, 0.7016], ["O", 0.3445, 0.1128, 0.6301], ["O", 0.1855, 0.33, 0.9614], ["Si", 0.2462, 0.7698, 0.8866], ["O", 0.9447, 0.0499, 0.8742], ["Si", 0.6498, 0.4663, 0.7879], ["O", 0.4695, 0.3026, 0.6677], ["O", 0.9947, 0.4803, 0.783], ["O", 0.1901, 0.9207, 0.8293], ["O", 0.987, 0.6979, 0.6801], ["Si", 0.4119, 0.6618, 0.8591], ["O", 0.753, 0.7884, 0.7363], ["Si", 0.328, 0.3352, 0.9507], ["O", 0.3395, 0.203, 0.9614], ["Si", 0.7256, 0.9714, 0.8023], ["O", 0.8929, 0.5596, 0.9189], ["O", 0.5705, 0.9428, 0.8053], ["O", 0.3104, 0.6432, 0.6302], ["O", 0.9981, 0.9861, 0.7465], ["O", 0.9412, 0.9717, 0.9609], ["O", 0.4743, 0.0822, 0.7384], ["Pr", 0.0162, 0.8301, 0.9244], ["O", 0.477, 0.3425, 0.869], ["Pr", 0.6012, 0.0337, 0.8746], ["O", 0.6618, 0.8018, 0.9637], ["O", 0.81, 0.0563, 0.7302], ["Pr", 0.3839, 0.4721, 0.7385], ["O", 0.6003, 0.5684, 0.7719], ["O", 0.7213, 0.3876, 0.96], ["O", 0.6001, 0.3177, 0.7132], ["Si", 0.8994, 0.0238, 0.6659], ["O", 0.9089, 0.9385, 0.6939], ["O", 0.4556, 0.8614, 0.6603], ["Si", 0.5038, 0.2789, 0.8401], ["O", 0.6395, 0.0397, 0.6224], ["O", 0.3525, 0.1935, 0.824], ["Pr", 0.5435, 0.6471, 0.9219], ["Si", 0.0848, 0.4695, 0.7569], ["O", 0.2677, 0.6719, 0.864], ["O", 0.3385, 0.6916, 0.9619], ["Si", 0.0545, 0.7926, 0.8446], ["Si", 0.5998, 0.397, 0.6473], ["O", 0.6935, 0.1868, 0.9146], ["O", 0.6557, 0.3186, 0.6283], ["O", 0.2063, 0.0443, 0.7813], ["O", 0.7339, 0.4877, 0.6703], ["O", 0.3756, 0.9217, 0.8898], ["Si", 0.2917, 0.7569, 0.6489], ["O", 0.1141, 0.0583, 0.9124], ["O", 0.7275, 0.99, 0.9279], ["O", 0.2204, 0.8281, 0.632], ["O", 0.9305, 0.8312, 0.847], ["O", 0.378, 0.6451, 0.7099], ["Si", 0.8452, 0.1796, 0.7532], ["Si", 0.0771, 0.1567, 0.894], ["O", 0.5365, 0.7871, 0.8768], ["O", 0.9969, 0.191, 0.6717], ["O", 0.8221, 0.195, 0.9625], ["O", 0.5752, 0.1879, 0.8464], ["Si", 0.1683, 0.0844, 0.7513], ["Si", 0.7625, 0.5253, 0.94], ["O", 0.9406, 0.9897, 0.6355], ["O", 0.7412, 0.2388, 0.7478], ["O", 0.1684, 0.8088, 0.9613]]}, "definitions": "The barrier for holes is the channel's valence edge less the insulator's, and that for electrons is the insulator's conduction edge less the channel's. By our own rule, the glass's valence edge passes over one filled level for every 20 anions, which in oxides usually puts it 0.2 to 0.7 eV under the highest, and with nitrogen can put it further. Its conduction edge passes over up to as many empty levels that are spread over fewer than ten atoms.", "run_times": ["r²SCAN and HSE06 on the channel's crystal in our DFT code (4 atoms): 11 s on 16 vCPUs (Intel Xeon).", "melt, quench and vibrations of the glass with PET-MAD, 6 runs (116 atoms): 1,604 to 2,336 s each on 4 vCPUs (AMD EPYC).", "r²SCAN relaxation of the glass in our DFT code, 6 runs (116 atoms): 221 to 1,203 s each on 16 vCPUs (Intel Xeon).", "levels of the glass in our DFT code, once with HSE06 and twice with dielectric-dependent PBE0, 6 runs (116 atoms): 194 to 666 s each on 16 vCPUs (AMD EPYC, Intel Xeon).", "melt and quench of the insulator on the channel with PET-MAD, 10 runs (293 atoms): 952 to 1,759 s each on 16 vCPUs (AMD EPYC, Intel Xeon).", "r²SCAN relaxation of the stack in our DFT code, 10 runs (383 atoms): 483 to 1,745 s each on 16 vCPUs (Intel Xeon)."]}